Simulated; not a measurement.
{"formula": "Ni4RhPt4", "space_group": "I4/mmm", "property": "magnetic ground state among collinear orders", "method": {"name": "r²SCAN", "program": "dft", "known_error": "On metals of V to Ni other than oxides and halides in our tests, it told rightly whether a magnet has a net moment or is an antiferromagnet in 82 of 96, made strong magnets' net moments 14% too large on average, and gave moments to 13 of 22 that have no magnetic order. Its competing phases and elements may have used any of our builds. Put on one zero, their energies agreed within 0.13 meV per atom in nine of ten, but about one magnetic run in fifty ended in another state."}, "notes": ["The moments are spins alone, and a site's is that within a sphere whose radius is about 0.4 of its atom's shortest bond.", "The values with spin–orbit coupling rest on a further run, with no atom moved and the spins started along c. All the others leave it out.", "Moments that are too large can reverse the polarisation's sign, as they do in iron.", "In our tests r²SCAN made most magnetic metals' net moments too large, a few by over half. A weak moment can be several times too large, and even a large one may not be real.", "The magnetic orders were compared without spin–orbit coupling, which is strong on Rh, and can change which is lowest."], "caution": "Some of these results are doubtful; see the notes after them.", "structure": {"cell": {"a": 8.03, "c": 3.708}, "sites": [["Ni", "8h", 0.3361, 0.3361, 0], ["Rh", "2a", 0, 0, 0], ["Pt", "8i", 0.324, 0, 0]], "relaxed_in": "r²SCAN", "starting_structure": "a calculated one from the Alexandria database"}, "values": {"magnetic_order": "ferromagnetic", "kind_of_order_is_decided_in_this_method": true, "net_moment_μB_per_formula_unit": 6.35, "magnetisation_T": 0.62, "site_moments_μB": {"Ni": 1.0, "Rh": 1.1, "Pt": 0.4}, "spin_polarisation_at_fermi_level_percent": -65, "with_spin_orbit": {"sizes_of_spin_moments_μB": {"Ni": 0.97, "Rh": 1.02, "Pt": 0.37}, "net_spin_moment_μB_per_formula_unit": 6.01}, "without_it_on_the_same_k_points": {"sizes_of_spin_moments_μB": {"Ni": 1.01, "Rh": 1.06, "Pt": 0.4}, "net_spin_moment_μB_per_formula_unit": 6.31}, "list_of_orders": [{"order": "parallel spins", "energy_meV_per_magnetic_atom": 0}, {"order": "spins opposed in none of the Ni–Rh pairs at 2.63 Å, none of the Ni–Ni pairs at 2.63 Å and all at 2.69 Å (0.1 μB on Pt)", "energy_meV_per_magnetic_atom": 44}, {"order": "spins opposed in half of the Ni–Rh pairs at 2.63 Å, none of the Ni–Ni pairs at 2.63 Å and half at 2.69 Å (0.5 μB on Rh and 0.1 μB on Pt)", "energy_meV_per_magnetic_atom": 101}]}, "ground_state": {"method": "r²SCAN", "program": "dft", "energy_above_hull_meV_per_atom": 42}, "notes_on_the_results": {"notes": ["By their coarse meshes of k-points, the list's energies can be several meV off.", "The polarisation is averaged over about 0.1 eV, and is negative since it favours the minority spin.", "This is the lowest state found from 11 collinear starts. The list's distances and energies, per Ni or Rh atom, are from rougher runs with fewer k-points, on the structure relaxed from parallel spins. With the two compared states relaxed and with the full k-points, the best other state lies 43 meV per Ni or Rh atom higher. The list leaves out further states, from +117 up."]}}